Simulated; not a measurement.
{"formula": "KNdPdO3", "space_group": "C2/m", "property": "large polarons", "method": {"name": "r²SCAN, by Fröhlich's model and Feynman's solution of it, from the band masses, the Born charges and the vibrations at Γ", "program": "our DFT code", "known_error": "In our tests on six simple semiconductors and halides, the electrons' coupling lay within 20% of the value that follows from measurements in five (listed by Devreese, arXiv:cond-mat/0004497) and was half of it in CuCl (whose measured phonon we took from memory), and holes, edges of d or f bands and compounds of Pb, Bi or Po weren't tested; none of those tests used our PAW files with 4f in the core."}, "notes": ["With 4f held in the core, the band edges are those of the other electrons, and the real crystal may have a 4f level between them.", "Masses are in electron masses, at the polar phonons' energy from each band edge, and α is the Fröhlich coupling. The model leaves out short-range forces, which can trap a carrier whatever its α.", "Here k is in the reciprocal vectors of the cell that is given.", "The remaining notes are on the crystal's structure and ground state.", "Nd is calculated as trivalent, with its 4f electrons held in the core, so their moment and levels are left out. Its PAW file is pslibrary's, regenerated with an added f projector that was set by agreement with VASP."], "caution": "Some of these results are doubtful; see the notes after them.", "structure": {"cell": {"a": 13.262, "b": 3.95, "c": 7.407, "beta": 105.07}, "sites": [["K", "4i", 0.1428, 0, 0.0648], ["Nd", "4i", 0.1495, 0, 0.5794], ["Pd", "4i", 0.4937, 0, 0.7268], ["O", "4i", 0.0063, 0, 0.3051], ["O", "4i", 0.3322, 0, 0.6346], ["O", "4i", 0.348, 0, 0.2188]], "relaxed_in": "r²SCAN", "starting_structure": "a measured one from the Crystallography Open Database"}, "values": {"electron_frohlich_coupling": 2.48, "electron_polaron_binding_meV": 119, "electron_polaron_mass_m_e": 1.4, "hole_frohlich_coupling": null, "hole_polaron_binding_meV": null, "hole_polaron_mass_m_e": null, "mean_longitudinal_polar_phonon_meV": 46}, "ground_state": {"method": "r²SCAN", "program": "our DFT code", "energy_above_hull_meV_per_atom": 0, "magnetic_order_without_4f_moments": "none"}, "notes_on_the_results": {"notes": ["ε∞ is 5.10 and ε₀ is 12.9, and 1/ε∞ − 1/ε₀, as a mean over directions, is 0.119. The longitudinal polar modes that screen most lie between 20 and 86 meV. One mean stands for them only roughly.", "Electrons, at the zone-boundary point k = (1, 0, 0): the conductivity mass is 0.52, and α uses ⟨√m⟩² = 1.3. Summed over the polar modes, α is 2.48, and with a mean phonon of 47 meV the length √(ħ/2mω) is 8.0 Å. The polaron is bound by 119 meV, and its mass is 1.4. With the band's anisotropy, the coupling adds to the polaron's mass, to first order, as α = 4.63 would in a round band. By direction and band, the masses run from about 0.17 to 18 or more, so one mass stands for them only roughly. The band is no ellipsoid, and by a rough estimate its warping could change the polaron's mass by a tenth to a fifth.", "Holes, at the zone-boundary point k = (0.5, 0.5, 0): the conductivity mass is 3.1, and α uses ⟨√m⟩² = 6.0, over 2 bands. Summed over the polar modes, α is 5.17, and with a mean phonon of 48 meV the length √(ħ/2mω) is 3.6 Å. The polaron is bound by 268 meV, and its mass is 49. With the band's anisotropy, the coupling adds to the polaron's mass, to first order, as α = 8.90 would in a round band. The bands' mixing, which is left out, would make the polaron heavier. By direction and band, the masses run from about 0.71 to 220 or more, so one mass stands for them only roughly. The polaron's mass is unsure, since at so strong a coupling it rises steeply with any error in α, and the carrier may trap itself. None of these numbers for the holes counts as a value, since in some directions their band turns back short of the energy at which its mass is fitted, so that the fitted masses jump from one direction to the next.", "Each band within 0.12 eV of an edge is calculated out to 0.4 Å⁻¹ from it, and interpolated smoothly between the calculated directions. The conductivity mass is from the carriers' mean squared speed in those bands, by Boltzmann's weights. Their kT is set to two fifths of the phonons' energy, so that a parabolic band's current would be carried at that energy.", "For the coupling and the range of masses, a band is taken as a parabola in each direction, which understates α and the polaron's mass where it flattens further out. Where it doesn't reach the phonons' energy, the parabola is fitted where it comes nearest to that, and is rough. In the coupling, a split-off band counts by its Boltzmann factor at 300 K, or is left out if it's over 0.04 eV away and flat in some direction. A polaron's mass is the conductivity mass times the factor that Feynman's whole solution gives for the ellipsoid that best fits its band.", "With so narrow a calculated gap, ε∞ and a light band's mass can be far off, and the polarons' values with them.", "The remaining notes are on the crystal's structure and ground state.", "In our tests on compounds of Rh, Ir, Pd, Pt or Au with oxygen or a halogen, so narrow a gap in r²SCAN was typically 45 to 65% narrower than HSE06's, which may itself be too wide."]}, "run_times": {"this_property": ["Our DFT code, r²SCAN DFPT Γ-point phonons, permittivity and Born charges with their ground state (12 atoms, 128 k-points, 400-point k-mesh for the field's response in a reduced basis, 720-point k-mesh for the sum of the electric susceptibility): 13 min on 16 vCPUs (AMD EPYC).", "Our DFT code, r²SCAN single point with band energies, 2 runs (12 atoms, 128 k-points): 7 s (bands at 105 k-points) and 11 s (bands at 189 k-points) on 16 vCPUs (AMD EPYC).", "Our DFT code, r²SCAN single point with band energies (12 atoms, 128 k-points, bands at 169 k-points): 9 s on 16 vCPUs (Intel Xeon).", "Together these used 3.7 vCPU-hours."]}}